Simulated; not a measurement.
{"property": "hyperfine couplings of a paramagnetic defect, as ESR and ENDOR would see them", "host": "wurtzite AlN", "formula": "AlN", "defect": "Ru on a site of Al", "symbol": "Ru_Al", "charge": -2, "spin_S": "3/2", "method": "Every coupling is calculated by DFT, and not measured, in the plane-wave PAW program VASP 6.6.1 (a patched build), with the tensors as in Szász, Hornos, Marsman and Gali (Phys. Rev. B 88, 075202). Each is under its method's name: the screened hybrid HSE06; DD-PBE0, an unscreened hybrid with a share of 1/ε∞ = 0.236 of exact exchange (with ε∞ from r²SCAN in our DFT code); the meta-GGA r²SCAN; or the GGA PBEsol. With less exact exchange a trapped carrier tends to spread further. The cell has 160 sites, on r²SCAN's lattice from our DFT code, with the Γ point alone, a cutoff of 400 eV and the PAW files Al_GW, N and Ru_sv_GW. The starting structure and the spin came from an earlier search over sites, shapes and spins, in r²SCAN and HSE06 in our DFT code. HSE06 relaxed it at that spin, aiming at forces under 0.05 eV/Å. Each method was then made self-consistent at that one structure and spin, from HSE06's orbitals. To show the one k-point's error, which is probably smaller in the hybrids, PBEsol was also run on a 2×2×2 Monkhorst–Pack mesh. The contact term includes VASP's perturbative term for the core's polarisation at N and Ru, which VASP finds with a GGA's potential in every method. It leaves out the frozen core's polarisation at Al. No zero-field splitting is given, since this method can't give one for spins on heavier atoms or on separate anions. The calculation is scalar-relativistic, with no spin–orbit coupling, and so has no g shift and no orbital term. It has no vibrations either. Nuclear spins, moments and abundances are from EasySpin's table, after Stone (IAEA INDC(NDS)-0658 and 0650).", "lab_check": "For transition-metal guests' own nuclei, the method missed its check against 28 measured couplings: HSE06's median error in a coupling's size was 39%, with 8 within 30%. DD-PBE0's was 39%, r²SCAN's 51% and PBEsol's 48%. Even the 16 d³ and d⁵ ions of V to Fe, which have little orbital moment, were all too small in size in HSE06, by 30 to 57%. The 5 d⁷ and d⁸ ions of Co, Ni and Cu, whose orbital term is left out, were all too large, by 15 to 216%. For nuclei other than transition-metal guests' own, the method passed its check against 73 measured couplings of 45 centres: HSE06's median error in a coupling's size was 7%, with 65 within 30%. DD-PBE0's was 7%, r²SCAN's 10% and PBEsol's 19%. HSE06's median error in 16 measured quadrupole couplings' sizes was 8%, and 58 of 71 centres had the point group of their source's model. Signs weren't checked, and many of the measured values were read from abstracts or from others' tables. Another 8 measured centres have no finished calculation.", "known_error": "In tests in HSE06 on a few centres, the largest coupling of the atom with the most spin changed by up to 7% in a cell twice as large (5 centres, in SiC, AlN, Si₃N₄ and HfO₂), by up to 3% with a higher cutoff and finer grids (9 centres), and by under 1% when relaxed further (10). In the first two of those tests, weaker couplings changed by up to 11% and 6%. All of those were at the Γ point. For five more centres in smaller cells of InGaZnO₄, In₂O₃ and ZnO, three of them at a mean-value point, the higher cutoff and finer grids changed none by over 4%. In narrower gaps the spin reaches further, and the errors are larger: for Se⁺ in Si, in PBEsol, 512 sites on a mesh changed the nearest Si's coupling by about 20%, and a weaker one by over a factor of two. Each PAW file was tested on a few small radicals or free ions, against all-electron X2C in PySCF in the same functional, with the coupling's operator by our own code. Each isotope below has VASP's error in a for the worst test with s-like spin, and for the worst with pure p or d spin, whose a comes from polarisation alone, where there was such a test. Those errors are percentages of the all-electron HSE06 value, and a positive one lies on the side away from zero. With p or d spin, much of r²SCAN's and PBEsol's difference from HSE06 in a is this error in the core's treatment, so b and the atoms' spins compare the functionals more fairly. The field gradients weren't tested in that way. Quadrupole couplings of B, Zn, Ga, Ge and In may be somewhat off. Searching 47 defects again, with three times the random moves, found a state that was over 0.1 eV lower at 5 of their 154 stable charges (3%), all in oxides.", "definitions": "Couplings are for H = S·A·I, with the state's whole spin S, and include the sign of the isotope's magnetic moment. The isotropic part a is the contact term. The axial part b is half of the dipolar principal value of largest size, so an axial tensor has a + 2b along its axis and a − b across it. At g = 2, 28.0 MHz splits a line by 1 mT. Vzz is the electric field gradient's principal value of largest size, and η is |Vxx − Vyy|/|Vzz|. In the methods other than HSE06, b and Vzz are from the principal values whose axes lie nearest to HSE06's. An atom's spin is the net spin, in electrons, of all the space that is nearer to it than to any other atom, so a vacancy's is shared among its neighbours. The parts by angular momentum are those within its PAW sphere, which misses much of a diffuse orbital and can take in some of a neighbour's. Places are in Å from the defect's middle. They and the axes are in the Cartesian frame of the primitive cell below. A small v is a vacancy.", "notes": ["Spin lies in the d shell of Ru. Except in high-spin d⁵ and octahedral d³, the missing orbital term can change its couplings by up to a factor of three, or even their sign.", "The quadrupole coupling of Al may be somewhat too small, through its PAW file.", "The quadrupole coupling of Ru may be somewhat off, through its PAW file."], "structure_in_HSE06": {"in_words": "One Ru lies on a 4-fold site of Al, with 4 N at 2.16 to 2.21 Å.", "atoms_as_element_x_y_z_spin": ["Ru 0.00 0.00 0.00 2.27", "N 0.00 0.00 2.16 0.07", "N 1.74 1.01 -0.93 0.09", "N -1.74 1.01 -0.93 0.09", "N 0.00 -2.01 -0.93 0.09"]}, "spin_on_all_atoms_by_element": {"HSE06": {"Al": 0.24, "N": 0.49, "Ru": 2.27}, "DD-PBE0": {"Al": 0.24, "N": 0.5, "Ru": 2.26}, "r²SCAN": {"Al": 0.23, "N": 0.56, "Ru": 2.21}, "PBEsol": {"Al": 0.3, "N": 0.67, "Ru": 2.03}, "PBEsol on the mesh": {"Al": 0.31, "N": 0.66, "Ru": 2.04}}, "isotopes": {"¹⁰¹Ru": {"I": "5/2", "γ/2π_MHz/T": -2.195, "Q_barn": 0.46, "natural_abundance_percent": 17.06, "tests_on_radicals": {"with pure d spin": {"all_electron_a_in_HSE06_MHz": 149, "VASP's_error_percent": {"HSE06": 1, "r²SCAN": 4, "PBEsol": 0}}}}, "¹⁴N": {"I": "1", "γ/2π_MHz/T": 3.078, "Q_barn": 0.02044, "natural_abundance_percent": 99.632, "tests_on_radicals": {"with s-like spin": {"all_electron_a_in_HSE06_MHz": 127, "VASP's_error_percent": {"HSE06": 2, "r²SCAN": 13, "PBEsol": 5}}, "with pure p spin": {"all_electron_a_in_HSE06_MHz": 26.2, "VASP's_error_percent": {"HSE06": 6, "r²SCAN": 67, "PBEsol": 22}}, "VASP's_error_in_b_in_HSE06_percent": 3}}, "²⁷Al": {"I": "5/2", "γ/2π_MHz/T": 11.103, "Q_barn": 0.1466, "natural_abundance_percent": 100.0, "tests_on_radicals": {"with s-like spin": {"all_electron_a_in_HSE06_MHz": 640, "VASP's_error_percent": {"HSE06": -1, "r²SCAN": -5, "PBEsol": 0}}, "with pure p spin": {"all_electron_a_in_HSE06_MHz": -118, "VASP's_error_percent": {"HSE06": 4, "r²SCAN": 11, "PBEsol": -4}}, "VASP's_error_in_b_in_HSE06_percent": 0}}}, "about_the_shells": "No symmetry was imposed on the runs. The approximate point group has those of the crystal's operations that keep the nearby atoms within 0.07 Å (0.2 Å in a flexible network, if its bonds match), and the main spins and their couplings within 15%, in HSE06 or on a mesh if one was run. Spins and tensors are averaged over it, since the supercell and its k-point often have less symmetry than the defect. Where they split like nuclei by more than that, the group found is too low. A shell is the nuclei of one element that lie about as far from the defect's middle and whose principal values match within about 5% of the largest, by symmetry or by chance. Its values are their mean, and its place, neighbours and axis are those of one of them. Only the defect's own atoms, those with the most spin and the most strongly coupled are given, and none that lies nearly as close to the defect's image in the next cell. The values are for one frozen structure, whose spin can be gathered on fewer atoms than ESR finds. A real centre that hops or tunnels between like distortions shows their average, and one on another of the host's sites may differ.", "approximate_point_group": "C3v", "shells": [{"nucleus": "¹⁰¹Ru", "count": 1, "role": "the defect's own and the one with the most spin in HSE06", "place_Å": "0.00 0.00 0.00", "neighbours": "4 N at 2.16 to 2.21 Å", "spin_on_each_atom": {"HSE06": 2.266, "DD-PBE0": 2.259, "r²SCAN": 2.206, "PBEsol": 2.031, "PBEsol on the mesh": 2.035}, "spin_in_its_sphere_in_HSE06": {"s": 0.011, "p": 0.055, "d": 1.878, "f": 0.001}, "isotropic_a_MHz": {"HSE06": 49.6, "DD-PBE0": 51.8, "r²SCAN": 64.8, "PBEsol": 25.7, "PBEsol on the mesh": 25.7}, "core's_part_of_a_in_HSE06_MHz": 16.5, "axial_b_MHz": {"HSE06": -2.85, "DD-PBE0": -2.84, "r²SCAN": -2.42, "PBEsol": -2.82, "PBEsol on the mesh": -2.82}, "principal_values_in_HSE06_MHz": [52.5, 52.5, 43.9], "axis_of_b_in_HSE06": "0.00 0.00 1.00", "quadrupole_coupling_eQVzz/h_MHz": {"HSE06": 10.2, "DD-PBE0": 10.6, "r²SCAN": 10.9, "PBEsol": 30.4, "PBEsol on the mesh": 28.2}, "η_in_HSE06": 0.0}, {"nucleus": "¹⁴N", "count": 3, "place_Å": "0.00 -2.01 -0.93", "from_the_nearest_atom_with_the_most_spin_Å": 2.21, "neighbours": "3 Al at 1.81 to 1.82 Å and 1 Ru at 2.21 Å", "spin_on_each_atom": {"HSE06": 0.088, "DD-PBE0": 0.089, "r²SCAN": 0.103, "PBEsol": 0.12, "PBEsol on the mesh": 0.118}, "spin_in_its_sphere_in_HSE06": {"s": 0.004, "p": 0.038}, "isotropic_a_MHz": {"HSE06": 3.52, "DD-PBE0": 3.5, "r²SCAN": 5.08, "PBEsol": 3.44, "PBEsol on the mesh": 3.4}, "core's_part_of_a_in_HSE06_MHz": -0.99, "axial_b_MHz": {"HSE06": 0.5, "DD-PBE0": 0.51, "r²SCAN": 0.7, "PBEsol": 0.81, "PBEsol on the mesh": 0.79}, "principal_values_in_HSE06_MHz": [4.52, 3.07, 2.97], "axis_of_b_in_HSE06": "0.00 0.87 0.50", "quadrupole_coupling_eQVzz/h_MHz": {"HSE06": 0.67, "DD-PBE0": 0.67, "r²SCAN": 0.72, "PBEsol": 0.92, "PBEsol on the mesh": 0.92}, "η_in_HSE06": 0.41}, {"nucleus": "²⁷Al", "count": 3, "place_Å": "-1.57 0.91 2.27", "from_the_nearest_atom_with_the_most_spin_Å": 2.91, "neighbours": "4 N at 1.82 to 1.93 Å", "spin_on_each_atom": {"HSE06": 0.014, "DD-PBE0": 0.014, "r²SCAN": 0.011, "PBEsol": 0.017, "PBEsol on the mesh": 0.016}, "spin_in_its_sphere_in_HSE06": {"s": 0.001, "p": 0.001, "d": 0.002}, "isotropic_a_MHz": {"HSE06": 2.96, "DD-PBE0": 3.02, "r²SCAN": 3.05, "PBEsol": 3.83, "PBEsol on the mesh": 3.56}, "axial_b_MHz": {"HSE06": 0.66, "DD-PBE0": 0.66, "r²SCAN": 0.63, "PBEsol": 0.6, "PBEsol on the mesh": 0.59}, "principal_values_in_HSE06_MHz": [4.27, 2.53, 2.06], "axis_of_b_in_HSE06": "-0.63 0.36 0.69", "quadrupole_coupling_eQVzz/h_MHz": {"HSE06": -6.74, "DD-PBE0": -6.73, "r²SCAN": -6.43, "PBEsol": -6.32, "PBEsol on the mesh": -6.32}, "η_in_HSE06": 0.62}, {"nucleus": "²⁷Al", "count": 3, "place_Å": "0.00 -1.79 -2.74", "from_the_nearest_atom_with_the_most_spin_Å": 3.27, "neighbours": "4 N at 1.82 to 1.91 Å", "spin_on_each_atom": {"HSE06": 0.009, "DD-PBE0": 0.009, "r²SCAN": 0.009, "PBEsol": 0.012, "PBEsol on the mesh": 0.012}, "spin_in_its_sphere_in_HSE06": {"s": 0.001, "p": 0.001, "d": 0.002}, "isotropic_a_MHz": {"HSE06": 2.3, "DD-PBE0": 2.36, "r²SCAN": 2.41, "PBEsol": 3.24, "PBEsol on the mesh": 3.09}, "axial_b_MHz": {"HSE06": 0.42, "DD-PBE0": 0.42, "r²SCAN": 0.4, "PBEsol": 0.41, "PBEsol on the mesh": 0.41}, "principal_values_in_HSE06_MHz": [3.14, 2.2, 1.55], "axis_of_b_in_HSE06": "0.00 0.40 0.92", "quadrupole_coupling_eQVzz/h_MHz": {"HSE06": -5.65, "DD-PBE0": -5.65, "r²SCAN": -5.39, "PBEsol": -5.33, "PBEsol on the mesh": -5.37}, "η_in_HSE06": 0.01}, {"nucleus": "²⁷Al", "count": 1, "place_Å": "0.00 0.01 -5.23", "from_the_nearest_atom_with_the_most_spin_Å": 5.23, "neighbours": "4 N at 1.88 to 1.89 Å", "spin_on_each_atom": {"HSE06": 0.002, "DD-PBE0": 0.002, "r²SCAN": 0.002, "PBEsol": 0.003, "PBEsol on the mesh": 0.003}, "spin_in_its_sphere_in_HSE06": {"s": 0.001, "p": 0.001}, "isotropic_a_MHz": {"HSE06": 2.15, "DD-PBE0": 2.18, "r²SCAN": 2.35, "PBEsol": 2.76, "PBEsol on the mesh": 2.81}, "axial_b_MHz": {"HSE06": 0.26, "DD-PBE0": 0.26, "r²SCAN": 0.27, "PBEsol": 0.28, "PBEsol on the mesh": 0.28}, "principal_values_in_HSE06_MHz": [2.67, 1.9, 1.9], "axis_of_b_in_HSE06": "0.00 0.00 1.00", "quadrupole_coupling_eQVzz/h_MHz": {"HSE06": -0.28, "DD-PBE0": -0.28, "r²SCAN": -0.18, "PBEsol": -0.23, "PBEsol on the mesh": -0.27}}, {"nucleus": "²⁷Al", "count": 6, "place_Å": "-3.11 3.60 2.23", "from_the_nearest_atom_with_the_most_spin_Å": 5.26, "neighbours": "4 N at 1.87 to 1.91 Å", "spin_on_each_atom": {"HSE06": 0.002, "DD-PBE0": 0.002, "r²SCAN": 0.002, "PBEsol": 0.002, "PBEsol on the mesh": 0.002}, "spin_in_its_sphere_in_HSE06": {"s": 0.001, "p": 0.001}, "isotropic_a_MHz": {"HSE06": 1.61, "DD-PBE0": 1.64, "r²SCAN": 1.89, "PBEsol": 2.21, "PBEsol on the mesh": 2.05}, "axial_b_MHz": {"HSE06": 0.21, "DD-PBE0": 0.21, "r²SCAN": 0.22, "PBEsol": 0.22, "PBEsol on the mesh": 0.22}, "principal_values_in_HSE06_MHz": [2.03, 1.43, 1.38], "axis_of_b_in_HSE06": "0.75 -0.58 -0.33", "quadrupole_coupling_eQVzz/h_MHz": {"HSE06": 2.24, "DD-PBE0": 2.24, "r²SCAN": 2.22, "PBEsol": 2.2, "PBEsol on the mesh": 2.17}, "η_in_HSE06": 0.69}, {"nucleus": "¹⁴N", "count": 1, "place_Å": "0.00 0.00 -3.35", "from_the_nearest_atom_with_the_most_spin_Å": 3.35, "neighbours": "4 Al at 1.88 to 1.90 Å", "spin_on_each_atom": {"HSE06": 0.015, "DD-PBE0": 0.015, "r²SCAN": 0.015, "PBEsol": 0.017, "PBEsol on the mesh": 0.017}, "spin_in_its_sphere_in_HSE06": {"s": 0.001, "p": 0.006}, "isotropic_a_MHz": {"HSE06": 1.39, "DD-PBE0": 1.4, "r²SCAN": 1.5, "PBEsol": 1.56, "PBEsol on the mesh": 1.68}, "core's_part_of_a_in_HSE06_MHz": -0.13, "axial_b_MHz": {"HSE06": 0.27, "DD-PBE0": 0.27, "r²SCAN": 0.28, "PBEsol": 0.27, "PBEsol on the mesh": 0.27}, "principal_values_in_HSE06_MHz": [1.92, 1.12, 1.12], "axis_of_b_in_HSE06": "0.00 0.00 1.00", "quadrupole_coupling_eQVzz/h_MHz": {"HSE06": -0.11, "DD-PBE0": -0.1, "r²SCAN": -0.09, "PBEsol": -0.09, "PBEsol on the mesh": -0.12}, "η_in_HSE06": 0.0}, {"nucleus": "²⁷Al", "count": 6, "place_Å": "-1.54 -2.68 -0.25", "from_the_nearest_atom_with_the_most_spin_Å": 3.1, "neighbours": "4 N at 1.81 to 1.92 Å", "spin_on_each_atom": {"HSE06": 0.023, "DD-PBE0": 0.023, "r²SCAN": 0.022, "PBEsol": 0.028, "PBEsol on the mesh": 0.028}, "spin_in_its_sphere_in_HSE06": {"p": 0.001, "d": 0.004}, "isotropic_a_MHz": {"HSE06": -0.85, "DD-PBE0": -0.82, "r²SCAN": -0.86, "PBEsol": 0.11, "PBEsol on the mesh": 0.32}, "axial_b_MHz": {"HSE06": 0.58, "DD-PBE0": 0.58, "r²SCAN": 0.55, "PBEsol": 0.59, "PBEsol on the mesh": 0.6}, "principal_values_in_HSE06_MHz": [-1.62, -1.25, 0.32], "axis_of_b_in_HSE06": "0.31 0.93 0.20", "quadrupole_coupling_eQVzz/h_MHz": {"HSE06": -7.25, "DD-PBE0": -7.25, "r²SCAN": -6.97, "PBEsol": -6.83, "PBEsol on the mesh": -6.82}, "η_in_HSE06": 0.19}], "agreement_between_methods": {"about": "Each is against HSE06. The overlap is 1 − Σ|s − s′|/Σ(|s| + |s′|) over all atoms, and is 1 where their spins are the same. The counts and the mean are over the shells above that have a principal value of 5 MHz or more in HSE06, and the mean is of the changes' sizes, in the principal value whose axis lies nearest to that of HSE06's largest. DD-PBE0 has nearly HSE06's share of exact exchange in this host, so their agreement is little test.", "DD-PBE0": {"overlap_of_the_atoms'_spins": 1.0, "shells_with_the_same_sign_of_a": "1 of 1", "mean_change_in_the_largest_principal_value_percent": 4}, "r²SCAN": {"overlap_of_the_atoms'_spins": 0.98, "shells_with_the_same_sign_of_a": "1 of 1", "mean_change_in_the_largest_principal_value_percent": 28}, "PBEsol": {"overlap_of_the_atoms'_spins": 0.92, "shells_with_the_same_sign_of_a": "1 of 1", "mean_change_in_the_largest_principal_value_percent": 46}}, "host_crystal": {"space_group": "P6_3mc", "primitive_cell_Å": ["3.1071 0.0000 0.0000", "-1.5536 2.6908 0.0000", "0.0000 0.0000 4.9789"], "supercell_matrix": [[-4, 0, 0], [1, -2, 2], [2, 5, 0]], "nearest_image_Å": 12.4}, "run_times": ["a rough start in PBEsol or PBEsol+U, an HSE06 relaxation, and the couplings in HSE06 and then in the three other methods, and in PBEsol on a mesh, in VASP (160 atoms): 4,507 s on 16 vCPUs (AMD EPYC)."]}